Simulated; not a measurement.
{"formula": "Cr2Te3", "space_group": "R-3", "property": "magnetic ground state among collinear orders", "method": {"name": "r²SCAN+rVV10", "program": "dft", "known_error": "On metals of V to Ni other than oxides and halides in our tests, it told rightly whether a magnet has a net moment or is an antiferromagnet in 82 of 96, made strong magnets' net moments 14% too large on average, and gave moments to 13 of 22 that have no magnetic order. Its competing phases and elements may have used any of our builds. Put on one zero, their energies agreed within 0.13 meV per atom in nine of ten, but about one magnetic run in fifty ended in another state."}, "notes": ["The moments are spins alone, and a site's is that within a sphere whose radius is about 0.4 of its atom's shortest bond.", "A label such as Cr1 counts that element's sites, in the structure's order.", "The values with spin–orbit coupling rest on a further run, with no atom moved and the spins started along c. All the others leave it out.", "The polarisation is averaged over about 0.1 eV.", "Moments that are too large can reverse the polarisation's sign, as they do in iron.", "In our tests, without rVV10, r²SCAN made most magnetic metals' net moments too large, a few by over half. A weak moment can be several times too large, and even a large one may not be real.", "r²SCAN's large moments on Cr made several metals' volumes over 5% too large in our tests."], "caution": "Some of these results are doubtful; see the notes after them.", "values": {"magnetic_order": "ferromagnetic", "kind_of_order_is_decided_in_this_method": true, "net_moment_μB_per_formula_unit": 6.05, "magnetisation_T": 0.56, "site_moments_μB": {"Cr1": 3.31, "Cr2": 3.18, "Cr3": 3.21, "Te": -0.2}, "spin_polarisation_at_fermi_level_percent": 77, "with_spin_orbit": {"sizes_of_spin_moments_μB": {"Cr": {"from": 3.19, "to": 3.33}, "Te": 0.19}, "net_spin_moment_μB_per_formula_unit": 6.12}, "without_it_on_the_same_k_points": {"sizes_of_spin_moments_μB": {"Cr": {"from": 3.17, "to": 3.31}, "Te": 0.2}, "net_spin_moment_μB_per_formula_unit": 6.05}, "list_of_orders": [{"order": "parallel spins", "energy_meV_per_magnetic_atom": 0}, {"order": "spins opposed in half of the Cr1–Cr3 pairs at 3.19 Å, none of the Cr2–Cr3 pairs at 3.96 Å and half of the Cr1–Cr2 pairs at 5.02 Å", "energy_meV_per_magnetic_atom": 36}, {"order": "spins opposed in all of the Cr1–Cr3 pairs at 3.19 Å, none of the Cr2–Cr3 pairs at 3.96 Å and all of the Cr1–Cr2 pairs at 5.02 Å", "energy_meV_per_magnetic_atom": 59}]}, "measured": ["Measured on Cr2Te3 (P-31c): net moment 0.8 μB/atom (from magnetisation measurements).", "Measured on CrTe1.5 (alloy, P-31c): saturation moment per atom 0.72 μB (5 K, magnetisation isotherm)."], "structure": {"cell": {"a": 6.859, "c": 18.517}, "sites": [["Cr", "3a", 0, 0, 0], ["Cr", "3b", 0, 0, 0.5], ["Cr", "6c", 0, 0, 0.1721], ["Te", "18f", 0.0013, 0.3395, 0.7518]], "relaxed_in": "r²SCAN+rVV10", "starting_structure": "a guess, made by putting other elements into another crystal's structure, and relaxing or resizing it with learned potentials"}, "ground_state": {"method": "r²SCAN+rVV10", "program": "dft", "energy_above_hull_meV_per_atom": 0}, "notes_on_the_results": {"notes": ["By their coarse meshes of k-points, the list's energies can be several meV off.", "This is the lowest state found from 11 collinear starts. The list's distances and energies, per Cr, are from rougher runs with fewer k-points, on the structure relaxed from parallel spins. With the two compared states relaxed and with the full k-points, the best other state lies 30 meV per Cr higher. The list leaves out further states, from +61 up."]}}